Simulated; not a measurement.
{"fragment": "MoCl4", "formula": "MoCl4", "covered_by": "NH*, 8 in the cell, or 7.1 a nm²", "face": "Mo(110)", "about": "Part of a network of reactions for the thermal atomic layer deposition of Mo on itself. The slab was cut from the crystal at rev-vdW-DF2's lattice (a = 3.149 Å), and is 6.7 Å thick, with its lowest 50% of atoms held. In rev-vdW-DF2's tests of this slab with Cl, CO and an adatom, a finer k-mesh than the energies' moved an energy of adsorption by up to 0.03 eV (1.5%), a wider cell (where the site was the same) by 0.02 eV (0.8%), and more held layers by 0.02 eV (0.9%), where the percentages are of those energies' mean size. ", "method": "Plane-wave PAW DFT in our DFT code. rev-vdW-DF2 made the structures and vibrations, from starts that learned potentials proposed, and r²SCAN+rVV10, optB88-vdW and RPBE are single points on those structures. optB88-vdW is close kin to rev-vdW-DF2, so their agreement shows little. RPBE has no dispersion, so it binds large fragments too weakly, to the slab and to each other. A star marks what is adsorbed. Energies are electronic, with no zero-point energy unless they say so. PET-MAD ran with D3 dispersion. The slab is Mo64, with its lowest 32 atoms held, in a cell of 1.12 nm² by 22.5 Å, with a dipole correction. Its k-mesh is 2×2 shifted for structures and 3×3 for energies, which are extrapolated from a Gaussian smearing of 0.2 eV. Each energy had a search for lower electronic states. rev-vdW-DF2's also tested for a magnet, and the other methods have spin only where it found one. In a bond or a structure the slab's atoms are marked (s) and the layer's (l), and z is from the slab's highest atom under the layer alone. Atoms count as bonded within 1.22 times the sum of their covalent radii plus 0.1 Å, and hollows of different stacking aren't told apart. Wavenumbers are with the slab held still, so by the reduced mass the stretch of a bond to one of its atoms is too low, by up to about half where that atom is much the lighter. The layer is held still too, so the stretch of a heavy atom's bond to one of its light atoms can be several times too low. The layer's copies are spectators, and whatever the equation names is added to them. Every structure has that same count, which stay whole on the slab but are arranged anew, and its energy is taken against the layer alone, as its own search arranged it, which needn't be the lowest way. What is added can squeeze the spectators into the rest of a small cell, which can cost more than on a wide face at this coverage. Only a metal atom that is added, bare or in a complex, may bond to spectators, and not if one of its ligands is their like. Any other bond to one counts as another species, and so as another step. Whether such a layer would form, or last at a process's temperature, isn't tested here.", "the_layer_alone_in_rev-vdW-DF2": {"copies_by_their_bonds": {"N to 3 Mo": 6, "N to 4 Mo": 2}}, "known_errors": ["Against 9 binding energies of H, O and small molecules on Ru, Rh and Ir, derived from measurements, the mean absolute error was 0.33 eV (29% of the mean size) in rev-vdW-DF2, 0.49 (43%) in r²SCAN+rVV10, 0.33 (29%) in optB88-vdW and 0.29 (25%) in RPBE. In rev-vdW-DF2, all of them were too strong. RPBE's error is mostly that of NH₃ and two alkanes, which it binds too weakly or not at all. In rev-vdW-DF2, 7 differences between them of over 0.2 eV (0.61 on average) were 25% off, and 100% had the right sign. So rev-vdW-DF2 missed our pass mark (0.2 eV and 25%, with differences under 50% off and 85% right in sign). Trends between faces are barely tested. No measured case had a halogen, a precursor or a large ligand, or was on Mo or a compound.", "In all 26 whole reactions that were checked against tabulated enthalpies (of metal halides, carbonyls and RuO₄), all four methods put the way from the gaseous precursor to the film too far uphill, by a mean 1.6 to 1.9 eV a molecule (47% to 57% of the mean size). Their spread doesn't show this error, and how it's shared among the steps is unknown.", "That check is of clean faces. Among spectators only two values were checked, water's binding among O on Ru and CO's barrier to burning among O on Rh (with 0.44 of a layer, against the measured 0.5), and the mean absolute error was 0.18 eV (20% of the mean size) in rev-vdW-DF2, 0.33 (37%) in r²SCAN+rVV10, 0.18 (21%) in optB88-vdW and 0.27 (30%) in RPBE. These are too few for a pass.", "A lower arrangement may exist. A fragment that is no step's reactant has seldom had such a start.", "Of 161 random states and tops on covered faces, a search twice as long from another seed found one lower by over 0.1 eV for 29 (18%), by 1.12 eV at most, and only a higher one for 25. It found one for 1 of the 2 that had none.", "In 14 random cases with no spin in the narrower cells, VASP's r²SCAN+rVV10 gave the saddles' heights over their two ends within 0.008 eV of this program's on average (1.0% of their mean size), and 0.04 eV at worst."], "search": "The learned potential PET-MAD relaxed 56 starts, and then 32 changes to the lowest. The starts brought the free molecule down onto the layer or into a hole in it, or took its poses from the clean face, so a lower form may lie behind a barrier. Some were set aside, as it broke up (7 starts). Another learned potential relaxed the lowest again. DFT relaxed 5 of the proposed structures.", "reaction": "MoCl4(g) → MoCl4*", "its_energy_eV": {"covered": {"rev-vdW-DF2": -4.9, "r²SCAN+rVV10": -5.05, "optB88-vdW": -4.8, "RPBE": -2.55, "range": "2.50 eV, 58% of their mean size (0.25 eV without RPBE)", "signs": "agree"}, "clean": {"rev-vdW-DF2": -5.74, "r²SCAN+rVV10": -5.91, "optB88-vdW": -5.64, "RPBE": -3.59}}, "rise_from_the_clean_face_eV": {"rev-vdW-DF2": 0.84, "r²SCAN+rVV10": 0.87, "optB88-vdW": 0.84, "RPBE": 1.05, "range": "0.21 eV, 23% of their mean size (0.03 eV without RPBE)", "signs": "agree"}, "entrance": "PET-MAD pressed the molecule through the layer onto the slab and lifted it off in several ways, and DFT relaxed only the highest point of the lowest one or two, with the height of its centre held and springs that keep its bonds from stretching far, which can raise it. A point whose layer then moved by over 0.8 Å is passed over, so the easiest way in may be lower. It lay 3.8 Å from the slab, and at -0.66 eV against the free molecule in rev-vdW-DF2. So no clear barrier over the gas was seen, but the potential may hide one further in.", "in_rev-vdW-DF2": {"bonded": "Mo to 3 Mo; Cl to 1 Mo; Cl to 3 Mo; Cl to 2 Mo", "bonded_on_the_clean_face": "Mo to 4 Mo; Cl to 1 Mo (×2); Cl to 3 Mo (×2)", "bonds_to_the_slab_Å": {"Mo1–Mo(s)": [2.51, 2.53, 3.09], "Cl2–Mo(s)": [2.54], "Cl3–Mo(s)": [2.57, 2.69, 2.79], "Cl4–Mo(s)": [2.58, 2.7]}, "own_bonds_Å": {"Mo1–Cl2": 2.42, "Mo1–Cl3": 2.58, "Mo1–Cl4": 2.58, "Mo1–Cl5": 2.36}, "bader_charge_e": -1.48, "bader_charges_e": {"Mo1": 0.88, "Cl2": -0.59, "Cl3": -0.59, "Cl4": -0.59, "Cl5": -0.59}, "work_function_eV": {"the_layer_alone": 3.26, "with_it": 4.23}, "wavenumbers_cm-1": "65 71 83 100 117 121 143 151 175 181 192 222 240 270 328", "to_the_nearest_spectators_Å": ["Cl5–H(l) 2.60", "Cl5–H(l) 2.73", "Cl2–N(l) 3.19"], "structure_Å": "Mo1 0.00 0.00 1.94; Cl2 -1.93 -1.37 2.43; Cl3 -1.46 2.12 2.00; Cl4 1.43 -2.14 2.11; Cl5 1.48 0.97 3.49; Mo(s) -1.96 -1.25 -0.10; Mo(s) 0.74 -1.16 -0.17; Mo(s) -0.25 1.41 -0.15; Mo(s) -2.94 1.35 -0.10; Mo(s) -1.44 3.97 -0.09; Mo(s) 1.78 -3.67 -0.08; H(l) 3.70 0.57 2.19; H(l) 2.61 3.11 2.21; N(l) -4.26 0.41 1.16"}, "doubts": ["Some of these results are doubtful; see the notes after them."], "notes_on_the_results": {"doubts": ["On PET-MAD 7 of 56 starts of MoCl4* broke up, so it may split where it reaches the slab, as most of those starts put it in a ready hole in the layer. Its state is only the lowest that stayed whole.", "In rev-vdW-DF2 4 of 5 starts of MoCl4* on the clean face didn't stay as they were. The lowest of those became MoCl2* + 2 Cl*, 0.98 eV below the given state, which may be short-lived.", "On PET-MAD 63 of 64 starts of MoCl4* on the clean face broke up, so it may split as it lands. Its state is only the lowest that stayed whole."]}, "run_times": ["a search for a fragment's layers with the learned potential PET-MAD (100 atoms): 1,037 s on 16 vCPUs (AMD EPYC).", "anneals by molecular dynamics, and relaxations with a learned potential, and not DFT (80 atoms): 88 s on one shared H100.", "relaxations with a learned potential, and not DFT, 2 runs (80 to 85 atoms): 1 to 2 s each on one shared H100.", "rev-vdW-DF2 relaxation of a slab in our DFT code, 10 runs (80 to 85 atoms): 45 to 287 s each on 16 vCPUs (AMD EPYC, Intel Xeon).", "rev-vdW-DF2 single point on a slab in our DFT code, with a search for lower electronic states, 7 runs (80 to 85 atoms): 21 to 1,097 s each on 16 vCPUs (AMD EPYC, Intel Xeon).", "a search for a fragment's poses with the learned potential PET-MAD (69 atoms): 373 s on 16 vCPUs (AMD EPYC).", "a search for a fragment's poses among spectators with the learned potential PET-MAD (85 atoms): 464 s on 16 vCPUs (AMD EPYC).", "r²SCAN+rVV10 single point on a slab in our DFT code, with a search for lower electronic states, 4 runs (80 to 85 atoms): 140 to 1,077 s each on 16 vCPUs (AMD EPYC, Intel Xeon).", "optB88-vdW single point on a slab in our DFT code, with a search for lower electronic states, 4 runs (80 to 85 atoms): 39 to 319 s each on 16 vCPUs (AMD EPYC, Intel Xeon).", "RPBE single point on a slab in our DFT code, with a search for lower electronic states, 4 runs (80 to 85 atoms): 36 to 194 s each on 16 vCPUs (AMD EPYC).", "rev-vdW-DF2 force constants of an adsorbate by finite differences in our DFT code (85 atoms): 875 s on 16 vCPUs (Intel Xeon).", "rev-vdW-DF2 relaxation with a molecule's height held in our DFT code, with the learned potential PET-MAD choosing the steps, 2 runs (85 atoms): 310 to 463 s each on 16 vCPUs (AMD EPYC)."]}